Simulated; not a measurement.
{"formula": "Na4Ni(P2O7)F2", "space_group": "Imma", "property": "band gap and magnetic moments under pressure", "method": {"name": "r²SCAN+U (U = 2.4 eV on Ni), from cells of slightly less and more volume with the shape and atoms relaxed, at 0 K", "program": "dft", "known_error": "In our tests of r²SCAN on nine mostly stiff crystals without moments, the gap's dE/d ln V was on average 1.0 eV from the measured one and its dE/dP 7 meV per GPa, though a soft crystal's error per GPa can be many times that, and those tests say nothing of a magnet's slopes."}, "notes": ["The remaining notes are on the crystal's structure and ground state.", "In our tests on oxides of divalent Mn or Ni, the gap in r²SCAN with a U was mostly too narrow, by up to 1.8 eV.", "r²SCAN+U can choose the wrong magnetic order, or give one to a crystal that really has none."], "values": {"gap_slope_with_pressure_meV_per_GPa": 25.1, "gap_slope_with_log_volume_eV": -1.45, "least_direct_gap_slope_with_log_volume_eV": -1.49, "log_moment_slope_with_log_volume": 0.0, "hydrostatic_bulk_modulus_GPa": 57.8}, "structure": {"cell": {"a": 7.035, "b": 14.954, "c": 7.759}, "sites": [["Na", "8g", 0.25, 0.0167, 0.25], ["Na", "8h", 0, 0.1389, 0.9513], ["Ni", "4c", 0.25, 0.25, 0.25], ["P", "8h", 0, 0.1524, 0.5311], ["O", "4e", 0, 0.25, 0.6291], ["O", "8h", 0, 0.0847, 0.6745], ["O", "16j", 0.1803, 0.1495, 0.422], ["F", "4a", 0, 0, 0], ["F", "4e", 0, 0.25, 0.1329]], "relaxed_in": "r²SCAN+U (U = 2.4 eV on Ni)", "starting_structure": "a calculated one from the Materials Project"}, "ground_state": {"method": "r²SCAN+U", "program": "dft", "energy_above_hull_meV_per_atom": 0, "band_gap_eV": 4.86, "magnetic_order": "antiferromagnetic"}, "notes_on_the_results": {"notes": ["With 2% less and more volume (steps of 0.02 in ln V), and the shape and atoms relaxed, in the same magnetic order, the pressure changes by +1.21 and −1.10 GPa, which is a bulk modulus of 57.8 GPa. Each 1% of volume changes a by 0.34%, b by 0.39% and c by 0.27%.", "The r²SCAN+U gap changes by +28 meV when squeezed and by −30 meV when stretched, so dE/d ln V is −1.45 eV and dE/dP is 25.1 meV per GPa.", "The least direct gap changes by +29 meV when squeezed and by −31 meV when stretched, so its dE/d ln V is −1.49 eV and its dE/dP is 25.8 meV per GPa.", "The integral of the spin density's size, which is 0.13 μB per atom, changes by +0.01% when squeezed and by −0.01% when stretched, so d ln m/d ln V is 0.00."]}, "run_times": {"this_property": ["r²SCAN+U relaxation in a fixed cell, 6 runs (32 atoms, 96 k-points, spin-polarised): from 46 s (2 steps) to 91 s (5 steps) on 16 vCPUs (AMD EPYC), summing to 7.2 min.", "r²SCAN+U single point with band energies, 3 runs (32 atoms, 96 k-points, bands at 36 k-points, spin-polarised): 38 to 40 s each on 16 vCPUs (AMD EPYC), summing to 1.9 min.", "Together these used 2.4 vCPU-hours."]}}